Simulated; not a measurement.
{"formula": "BaP3", "space_group": "C2/m", "property": "point defect", "of": {"defect": "Ge on P's site", "site": ["P", "4i", 0.4079, 0, 0.0194]}, "method": {"name": "DD-RSH-CAM supercell at one k-point, with the atoms held where r²SCAN+rVV10 left them after a search in PBEsol, and corrected for its size", "program": "VASP 6.6.1, with our DFT code for the band gap and the permittivities, and pydefect 0.10.1 for the correction", "known_error": "Four deep acceptors' levels were 0.4 to 1.2 eV deeper than measured."}, "notes": ["Charges from +1 to −1 were calculated, in a supercell of 48 atoms whose images lie 9.5 Å apart. There, at one mean-value k-point, away from Γ, VASP relaxed seven defect structures with PBEsol, and then, with r²SCAN+rVV10, the best at each charge that the defect held. A relaxation stops, often at its first step in the second functional, once it is predicted to gain under 4 meV more in the first or 8 meV in the second, and that gain is counted. One that runs out of steps may have up to 50 meV left. The size correction (after Kumagai and Oba) uses a static permittivity of 12.2 to 15.1 by axis. Of two sites it is on the one that is lowest at a charge of −1, by 0.50 eV in PBEsol. Its other charges were started only there, and on another site its levels may differ.", "VASP then ran DD-RSH-CAM on four of the defect's structures and on the perfect cell, with the atoms held. Those are the states that were stable in r²SCAN or might become so, and the hybrid hasn't tested any other charge. The valence-band top is the perfect cell's highest level, moved by r²SCAN's step from its k-point to the true top, and the gap of 1.2 eV is DD-RSH-CAM's by our DFT code. DD-RSH-CAM's share of exact exchange falls from 100% at short range to 11% at long range, which is the inverse of the crystal's electronic permittivity, and is half way between at 0.4 Å.", "Only the nearest neighbours are listed, so longer bonds may be left out."], "caution": "Some of these results are doubtful; see the notes after them.", "values": {"host_band_gap_eV": 1.19, "stable_charges": [1, 0, -1], "transition_levels": [{"charges": "+1/0", "above_valence_band_eV": 0.1, "below_conduction_band_eV": 1.1}, {"charges": "0/-1", "above_valence_band_eV": 0.47, "below_conduction_band_eV": 0.72}]}, "structure": {"cell": {"a": 11.673, "b": 7.664, "c": 4.764, "beta": 112.63}, "sites": [["Ba", "4i", 0.1729, 0, 0.3139], ["P", "4i", 0.4079, 0, 0.0194], ["P", "8j", 0.0839, 0.2669, 0.7095]], "relaxed_in": "r²SCAN+rVV10", "starting_structure": "a calculated one from the Materials Project"}, "ground_state": {"method": "r²SCAN+rVV10", "program": "our DFT code", "energy_above_hull_meV_per_atom": 0, "magnetic_order": "none"}, "notes_on_the_results": {"notes": ["As the Fermi level rises through the gap, the defect's charge goes from +1 to 0, then −1. (+1/0) lies 0.10 eV above the valence-band top and 1.10 eV below the conduction-band bottom. (0/−1) lies 0.47 eV above the valence-band top and 0.72 eV below the conduction-band bottom.", "Counting from the valence-band top, the study from r²SCAN+rVV10's energies, in HSE06's gap of 1.2 eV, has (+1/0) at 0.17 eV; (0/−1) at 0.48 eV. That puts (+1/0) 0.99 eV and (0/−1) 0.69 eV below HSE06's conduction-band bottom.", "At a charge of −1, it has 3 P at 2.37 Å, where P had 3 P at 2.19 to 2.23 Å. At a charge of 0, with one unpaired electron and 35% of the atoms' spin on one Ge, it has 3 P at 2.35 Å, where P had 3 P at 2.19 to 2.23 Å. At a charge of +1, it has 3 P at 2.33 to 2.36 Å, where P had 3 P at 2.19 to 2.23 Å.", "The level (+1/0) lies so near the valence-band top that the charge +1 may not be stable.", "The remaining notes are on the crystal's structure and ground state.", "At its size, the gap in r²SCAN+rVV10 is typically 20 to 40% too narrow, by our tests, and can be under half the real one."]}, "run_times": {"this_property": ["Our DFT code, r²SCAN DFPT permittivity and Born charges with their ground state (8 atoms, 120 k-points, further k-points of its own for the field's response): 22 s on 16 vCPUs (AMD EPYC).", "Our DFT code, RPA@r²SCAN dielectric matrix at one q-point with its ground state (8 atoms, 3 k-points, 821 empty bands, 150 eV screening cutoff): 11 s on 16 vCPUs (AMD EPYC).", "Our DFT code, DD-RSH-CAM single point (8 atoms, 90 k-points): 61 s on 16 vCPUs (AMD EPYC).", "Our DFT code, DD-RSH-CAM's screened stand-in single point with band energies (8 atoms, 90 k-points, bands at 4 k-points): 1.7 min on 16 vCPUs (AMD EPYC).", "Our DFT code, r²SCAN single point, 2 runs (8 atoms): 3 s (45 k-points) and 5 s (192 k-points) on 4 vCPUs (AMD EPYC).", "Our DFT code, r²SCAN single point with band energies (8 atoms, 120 k-points, bands at 188 k-points): 5 s on 16 vCPUs (AMD EPYC).", "Our DFT code, r²SCAN single point with band energies, 4 runs (8 atoms): from 4 s (120 k-points, bands at 17 k-points) to 5 s (96 k-points, bands at 4 k-points) on 4 vCPUs (AMD EPYC), summing to 19 s.", "Our DFT code, HSE06 single point with band energies (8 atoms, 90 k-points, bands at 4 k-points): 1.9 min on 16 vCPUs (Intel Xeon).", "Our DFT code, r²SCAN DFPT Γ-point phonons, permittivity and Born charges with their ground state (8 atoms, 120 k-points, further k-points of its own for the field's response): 40 s on 16 vCPUs (Intel Xeon).", "pydefect, finite-size charge corrections, 27 runs: 2 to 4 s each on 4 vCPUs (AMD EPYC), summing to 81 s.", "Its runs, timed or not, include those on the perfect crystal, and the semilocal search for the defect's structures."]}}